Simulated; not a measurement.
{"formula": "C10H10AuCl5N2", "space_group": "Ibam", "property": "electric field gradients and quadrupole couplings", "method": {"name": "r²SCAN+rVV10", "program": "dft", "known_error": "These runs use's own PAW data, which differ from the ground state's."}, "notes": ["The gradients are for atoms at rest. Vzz is the tensor's principal value of largest size. A coupling is the size of eQVzz/h, for the isotope's tabulated quadrupole moment Q (Stone, IAEA, INDC(NDS)-0833, 2021). A site's number counts its element's sites in the structure's order.", "Spin–orbit coupling is left out, which can move the gradients at and beside Au. In our tests it moved some heavy elements' by next to nothing, and Bi's in Bi₂Se₃ by over half.", "Our tests had no ²H, and no ¹⁴N in a molecule. Where water or a CH₃, NH₃ or NH₄ group turns, a measured coupling is an average, and can be far smaller."], "caution": "Some of these results are doubtful; see the notes after them.", "values": {"sites": {"N": {"Vzz_1e21_V_per_m2": 1.82, "asymmetry": 0.94, "isotope": "14N", "quadrupole_coupling_size_MHz": 0.899, "highest_NQR_line_MHz": 0.885}, "H1": {"Vzz_1e21_V_per_m2": 2.07, "asymmetry": 0.18, "isotope": "2H", "quadrupole_coupling_size_MHz": 0.143, "highest_NQR_line_MHz": 0.114}, "H2": {"Vzz_1e21_V_per_m2": 2.6, "asymmetry": 0.08, "isotope": "2H", "quadrupole_coupling_size_MHz": 0.18, "highest_NQR_line_MHz": 0.139}, "H3": {"Vzz_1e21_V_per_m2": 2.65, "asymmetry": 0.06, "isotope": "2H", "quadrupole_coupling_size_MHz": 0.183, "highest_NQR_line_MHz": 0.14}, "Au": {"Vzz_1e21_V_per_m2": -1.82, "asymmetry": 0.47, "Vzz_axis": "along c", "isotope": "197Au", "quadrupole_coupling_size_MHz": 24.0, "highest_NQR_line_MHz": 12.4}, "C1": {"Vzz_1e21_V_per_m2": 3.9, "asymmetry": 0.27}, "C2": {"Vzz_1e21_V_per_m2": -3.53, "asymmetry": 0.87}, "C3": {"Vzz_1e21_V_per_m2": 3.53, "asymmetry": 0.25}, "Cl1": {"Vzz_1e21_V_per_m2": 5.93, "asymmetry": 0.24, "isotope": "35Cl", "quadrupole_coupling_size_MHz": 11.7, "highest_NQR_line_MHz": 5.92}, "Cl2": {"Vzz_1e21_V_per_m2": 28.3, "asymmetry": 0.09, "isotope": "35Cl", "quadrupole_coupling_size_MHz": 55.9, "highest_NQR_line_MHz": 28.0}, "Cl3": {"Vzz_1e21_V_per_m2": 27.9, "asymmetry": 0.07, "isotope": "35Cl", "quadrupole_coupling_size_MHz": 55.2, "highest_NQR_line_MHz": 27.6}}}, "structure": {"cell": {"a": 7.552, "b": 12.916, "c": 14.613}, "sites": [["N", "8g", 0, 0.2325, 0.25], ["H", "8g", 0, 0.1511, 0.25], ["H", "16k", 0.1226, 0.2342, 0.1236], ["H", "16k", 0.1248, 0.4288, 0.1173], ["Au", "4c", 0, 0, 0], ["C", "8g", 0, 0.443, 0.25], ["C", "16k", 0.0694, 0.2821, 0.1778], ["C", "16k", 0.0689, 0.3888, 0.1755], ["Cl", "4a", 0, 0, 0.25], ["Cl", "8j", 0.1368, 0.8406, 0], ["Cl", "8j", 0.2303, 0.5828, 0]], "relaxed_in": "r²SCAN+rVV10", "starting_structure": "a measured one from the Crystallography Open Database"}, "ground_state": {"method": "r²SCAN+rVV10", "program": "dft", "energy_above_hull_meV_per_atom": 183, "magnetic_order": "none"}, "notes_on_the_results": {"notes": ["By Löwdin's projections in the DFT code, Au's d orbitals hold 9.23 electrons, and dxy + dx²−y² − (dxz + dyz)/2 − dz² is −0.61, with z along the axis of Vzz. These counts move charge from anions to cations, so they compare only between sites with like neighbours, and to about 0.03 electron. A positive imbalance makes Vzz more positive, but uneven p orbitals, which aren't counted, often outweigh it.", "The gradient at Au is less sure than the known error says. Those of linear gold(I) were 11 to 38% too small, and those of square-planar gold(III) up to 1.9 mm/s off, most of all where the measured one is near zero.", "Where the asymmetry is near 1, Vzz's sign and axis say little.", "The remaining notes are on the crystal's structure and ground state.", "In our tests on crystals of molecules, so narrow a gap in r²SCAN+rVV10 was typically 25 to 40% narrower than HSE06's."]}, "run_times": {"this_property": ["r²SCAN+rVV10 single point with electric field gradients (56 atoms, 72 k-points): 97 s on 4 vCPUs (Intel Xeon).", "r²SCAN+rVV10 single point (56 atoms, 72 k-points): 19 s on 16 vCPUs (AMD EPYC).", "Together these used 12 vCPU-minutes."]}}